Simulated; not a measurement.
{"formula": "La2Sc2Si2C", "space_group": "I4/mmm", "property": "optical response and colour of a metal", "method": {"name": "r²SCAN", "program": "dft", "known_error": "In our tests on 21 metals, its reflectance near 633 nm missed the measured one by 4 percentage points in the median, but by 19 to 28 in copper, TiN and AuAl₂, and in an earlier test by 38 in VN."}, "notes": ["The spectrum is that of independent particles, without local fields or spin–orbit coupling. The free electrons' damping isn't calculated, but taken as 0.1 eV. The transitions between bands are smeared by 0.1 eV, and their lifetimes, which would smooth peaks and dips, are left out.", "A reflectance is a flat surface's at normal incidence, and the colour is that of its mirror reflection in daylight. They and ε are means over polarisations. The film is free-standing and has that mean ε, and the sunlight is AM1.5G. The sphere is far smaller than the wavelength, and a value for a range is a mean over photon energy. The dip is the lowest clear local minimum from 390 to 750 nm, and its place is only rough.", "r²SCAN misplaces the f levels of La, so the transitions from or to them are unreliable."], "caution": "Some of these results are doubtful; see the notes after them.", "structure": {"cell": {"a": 4.478, "c": 15.977}, "sites": [["La", "4e", 0, 0, 0.1642], ["Sc", "4c", 0, 0.5, 0], ["Si", "4e", 0, 0, 0.3766], ["C", "2a", 0, 0, 0]], "relaxed_in": "r²SCAN", "starting_structure": "a guess, made by putting other elements into another crystal's structure, and relaxing or resizing it with learned potentials"}, "values": {"unscreened_plasma_energy_of_free_electrons_eV": null, "polarisation_of_plasmon_and_onset": "none, as they are those of the mean ε", "lowest_plasmon_eV": null, "interband_onset_eV": null, "reflectance_percent": {"450 nm": 38, "550 nm": 40, "633 nm": 44, "650 nm": 46}, "permittivity_at_633_nm": {"ε1": 2.4, "ε2": 14}, "dip_in_reflectance": {"wavelength_nm": 420, "reflectance_percent": 37}, "interband_ε2": {"0.5 eV": 17, "0.75 eV": 18, "1 eV": 16, "1.25 eV": 23, "1.5 eV": 26, "2 eV": 13, "3 eV": 10, "5 eV": 6.8}, "colour_CIELAB": {"L*": 70, "a*": 1, "b*": 3, "C*": 4}, "sunlight_absorbed_by_an_opaque_piece_percent": 54, "daylight_through_a_10_nm_film_percent": 35, "width_of_hyperbolic_range_eV": 0.0, "absorption_of_a_small_sphere_in_water_um2_per_um3": {"400 to 700 nm": 16, "700 to 1350 nm": 4.6}, "mean_interband_ε2_from_800_to_2500_nm": 20}, "ground_state": {"method": "r²SCAN", "program": "dft", "energy_above_hull_meV_per_atom": 0, "magnetic_order": "none"}, "notes_on_the_results": {"notes": ["In this method it is a semimetal, whose few free carriers depend on how the Fermi level is smeared. Their plasma energy comes out about 1.3 eV (1.4 across c and 1.3 along c), which is too rough to count as a value, and the plasmon gets none either.", "Up to 8 eV, the mean ε₂ of the transitions between bands has local peaks of 26 at 1.4 eV and 8.4 at 5.9 eV. It is already over 1 at 0.3 eV, the lowest energy that is looked at, so no onset is given.", "At 633 nm, depending on the polarisation, it reflects 46% across c and 41% along c, a contrast of 6 points by the unrounded values.", "The absorption of a small sphere of it in water has no strong, clear peak between 0.5 and 5 eV, but rises to 60 μm² per μm³ by 5 eV. The sphere's plasmon needs ε₁ near −3.5 and a small ε₂.", "From 5.74 eV to 6.05 eV, ε₁ is negative for one polarisation and positive for another, and that is the widest of several such stretches. But to count as hyperbolic it has to be larger in size than ε₂ in both, and no such range is 0.05 eV wide. Within that stretch it comes nearest at 5.91 eV, where ε is −1.4 + 8.5i across c and 1.4 + 8.2i along c."]}, "run_times": {"this_property": ["r²SCAN single point with independent-particle optics (7 atoms, 400 k-points, 200-point k-mesh for the optics, 109 bands, k·p interpolation between the k-points): 50 s on 4 vCPUs (AMD EPYC)."]}}